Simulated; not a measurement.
{"formula": "Cs2UAs2O9", "space_group": "Pmmn", "property": "effective masses", "method": {"name": "r²SCAN without spin–orbit coupling or phonons, as the bare bands' conductivity masses, averaged over each edge's carriers at 300 K", "program": "The DFT code and BoltzTraP2 26.3.1"}, "notes": ["A carrier's mass is the harmonic mean over directions.", "The distance to the next band is the least at one k-point, among the states within 0.1 eV of the edge.", "A density-of-states mass gives the effective density of states at 300 K, and can lie under the conductivity mass where a band isn't parabolic.", "Values are capped at 50 mₑ. A heavier mass is only rough, and the interpolation's noise can make it far too light.", "In reality an actinide's 5f bands are much changed by spin–orbit coupling and by correlation, which are left out, so the figures for any edge that is made of them are only a rough guide.", "Coordinates of k are in the reciprocal axes of the conventional cell.", "The remaining notes are on the crystal's structure and ground state.", "Where empty 5f levels set the gap, that in r²SCAN can be far narrower than a hybrid functional's, and we haven't tested it against measurement.", "With spin–orbit coupling a gap in r²SCAN is usually too narrow, so it needn't be nearer the real one than the gap without."], "caution": "Some of these results are doubtful; see the notes after them.", "values": {"electron_mass_mₑ": "over 50", "electron_masses_by_direction_mₑ": {"along a": "over 50", "along b": "over 50", "along c": "over 50"}, "electron_density_of_states_mass_mₑ": 36, "effective_density_of_conduction_states_at_300_K_per_cm3": 5.3e+21, "conduction_bottom_at": "zone-boundary point k = (0, 0, 0.5)", "distance_to_the_next_conduction_band_eV": 0.0, "hole_mass_mₑ": 13, "hole_masses_by_direction_mₑ": {"along b": 8.2, "along a": 17, "along c": 20}, "hole_density_of_states_mass_mₑ": 8.0, "effective_density_of_valence_states_at_300_K_per_cm3": 5.7e+20, "valence_top_at": "Γ", "distance_to_the_next_valence_band_eV": 0.0}, "structure": {"origin_choice": 2, "cell": {"a": 13.048, "b": 13.325, "c": 6.247}, "sites": [["Cs", "4e", 0.25, 0.0741, 0.4856], ["Cs", "4f", 0.5734, 0.25, 0.4924], ["U", "4c", 0, 0, 0], ["As", "4e", 0.25, 0.6293, 0.9999], ["As", "4f", 0.1263, 0.25, 0.9918], ["O", "2a", 0.25, 0.25, 0.1118], ["O", "2b", 0.25, 0.75, 0.119], ["O", "4e", 0.25, 0.633, 0.7383], ["O", "4f", 0.1312, 0.25, 0.7305], ["O", "8g", 0.0526, 0.0144, 0.7368], ["O", "8g", 0.0713, 0.149, 0.1093], ["O", "8g", 0.1453, 0.5791, 0.1183]], "relaxed_in": "r²SCAN", "starting_structure": "a measured one from the Crystallography Open Database"}, "ground_state": {"method": "r²SCAN", "program": "dft", "energy_above_hull_meV_per_atom": 0, "magnetic_order": "none"}, "notes_on_the_results": {"notes": ["The conduction band comes within 0.02 eV of its bottom at Γ too.", "Electrons, whose edge lies at the zone-boundary point k = (0, 0, 0.5): 380 mₑ along a, 3000 along b and 6600 along c, with a harmonic mean of 960. Their band comes within 0.02 eV of that edge at Γ, where the gap counts as direct. Their density-of-states mass, with all bands and valleys, is 35.7 mₑ. At the edge's own wavevector, the next band lies 0.01 eV higher. Among the states within 0.1 eV of the edge, that vertical distance falls to zero.", "The interpolation failed our checks on a uniform k-mesh of 60 points, so these masses are from one of 160, with any finer points near the band edges.", "The remaining notes are on the crystal's structure and ground state.", "The ground state's band edges weren't searched for again with spin–orbit coupling, so its gap with that may be too wide."], "on_the_method": {"known_error": "We have no test on bands as narrow as its electrons' and holes', whose masses depend strongly on the functional, and whose real carriers often hop as small polarons."}}, "run_times": {"this_property": ["r²SCAN single point with band energies, 9 runs (56 atoms, 8 k-points): from 23 s (bands at 18 k-points) to 3.0 min (bands at 320 k-points) on 16 vCPUs (AMD EPYC), summing to 18 min.", "BoltzTraP2, band interpolation and Boltzmann transport, 2 runs (56 atoms, 32 bands): 5 s (89 irreducible k-points) and 8 s (417 irreducible k-points) on 4 vCPUs (AMD EPYC).", "Together these used 4.8 vCPU-hours."]}}